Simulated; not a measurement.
{"formula": "AgBi2InS5", "space_group": "Cmc2_1", "property": "point defect", "of": {"defect": "Sr on Ag's site"}, "method": {"name": "HSE06 supercell at one k-point, with the atoms held where r²SCAN left them after a search in PBEsol, and corrected for its size", "program": "VASP 6.6.1, with our DFT code for the band gap and the permittivities, and pydefect 0.10.1 for the correction"}, "notes": ["Charges from +1 to −1 were calculated, in a supercell of 54 atoms whose images lie 10.6 Å apart. There, at one mean-value k-point, away from Γ, VASP relaxed eleven defect structures with PBEsol, and then, with r²SCAN, the best at each charge that the defect held. A relaxation stops, often at its first step in the second functional, once it is predicted to gain under 4 meV more in the first or 8 meV in the second, and that gain is counted. One that runs out of steps may have up to 50 meV left. The size correction (after Kumagai and Oba) uses a static permittivity of 16 to 84 by axis.", "Only the nearest neighbours are listed, so longer bonds may be left out.", "A shallow level's depth isn't the hybrid's own, since the model takes its mass and permittivity from the study in r²SCAN.", "The remaining notes are on the crystal's structure and ground state.", "r²SCAN puts Cu's and Ag's filled d levels too high, so such a compound's gap is typically 0.6 to 1.1 eV too narrow, and can close.", "With spin–orbit coupling a gap in r²SCAN is usually too narrow, so it needn't be nearer the real one than the gap without."], "caution": "Some of these results are doubtful; see the notes after them.", "values": {"host_band_gap_eV": 1.86, "stable_charges": [1, 0], "transition_levels": [{"charges": "+1/0", "above_valence_band_eV": 1.86, "below_conduction_band_eV": 0.0, "kind": "shallow donor"}]}, "structure": {"cell": {"a": 3.923, "b": 17.691, "c": 12.714}, "sites": [["Ag", "4a", 0, 0.0124, 0], ["Bi", "4a", 0, 0.347, 0.2778], ["Bi", "4a", 0, 0.4047, 0.7338], ["In", "4a", 0, 0.2937, 0.9828], ["S", "4a", 0, 0.0033, 0.6972], ["S", "4a", 0, 0.1453, 0.924], ["S", "4a", 0, 0.2064, 0.329], ["S", "4a", 0, 0.2192, 0.6136], ["S", "4a", 0, 0.4347, 0.9328]], "relaxed_in": "r²SCAN", "starting_structure": "a calculated one from the Alexandria database"}, "ground_state": {"method": "r²SCAN", "program": "our DFT code", "energy_above_hull_meV_per_atom": 46, "magnetic_order": "none"}, "notes_on_the_results": {"notes": ["VASP then ran HSE06 on two of the defect's structures and on the perfect cell, with the atoms held. Those are the states that were stable in r²SCAN or might become so, and the hybrid hasn't tested any other charge. The valence-band top is the perfect cell's highest level, moved by r²SCAN's step from its k-point to the true top, and the gap of 1.9 eV is HSE06's by our DFT code. These values leave out spin–orbit coupling, which narrows the ground state's gap by 0.33 eV.", "As the Fermi level rises through the gap, the defect's charge goes from +1 to 0. (+1/0) is shallow: no deeper state of its electron was found, and a hydrogen-like model with a calculated band mass of 0.47 free-electron masses binds it by under 0.01 eV. No negative state was found to be stable in the gap.", "Counting from the valence-band top, the study from r²SCAN's energies, in the same gap, has (+1/0) shallow, under 0.01 eV from the conduction-band bottom by a hydrogen-like model.", "At a charge of +1, it has 4 S at 2.72 to 2.84 Å, where Ag had 4 S at 2.54 Å.", "At a charge of −1 the extra electrons spread widely from each of the search's usual starting structures that settled in PBEsol, whose conduction band lies too low. So four distorted starting structures were relaxed again at a k-point where that band lies 0.14 eV higher. None gave a settled structure with those electrons localised in the gap. A DX centre isn't ruled out."], "on_the_method": {"known_error": "Twenty donors' levels were 0.13 eV from measured ones on average, but the eight deeper than 0.1 eV were 0.3 off and the worst 1.2."}}, "run_times": {"this_property": ["Our DFT code, r²SCAN single point (18 atoms, 24 k-points): 15 s on 4 vCPUs (AMD EPYC).", "Our DFT code, HSE06 single point with band energies (18 atoms, 60 k-points, bands at 3 k-points): 4.1 min on 32 vCPUs (Intel Xeon).", "Our DFT code, r²SCAN single point with band energies (18 atoms, 81 k-points, bands at 4 k-points): 27 s on 4 vCPUs (AMD EPYC).", "Our DFT code, r²SCAN DFPT Γ-point phonons, permittivity and Born charges with their ground state (18 atoms, 81 k-points, further k-points of its own for the field's response): 2.9 min on 16 vCPUs (AMD EPYC).", "Our DFT code, r²SCAN DFPT Γ-point phonons with their ground state (18 atoms, 240 k-points): 4.5 min on 16 vCPUs (AMD EPYC).", "pydefect, finite-size charge corrections, 11 runs: 2 to 4 s each on 4 vCPUs, summing to 29 s.", "Its runs, timed or not, include those on the perfect crystal, and the semilocal search for the defect's structures."]}}